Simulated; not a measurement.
{"material": "amorphous Ge₂₅As₂₀In₁₄Se₄₁", "family": "infrared chalcogenide glasses", "design": {"base": "Se", "second": "As", "second_percent": 20, "third": "Ge", "third_percent": 25, "fourth": "In", "fourth_percent": 14}, "nominal_atomic_percent": {"As": 20.0, "Ge": 25.0, "In": 14.0, "Se": 41.0}, "method": "One cell of this glass, which learned potentials quenched from the melt and DFT then relaxed. One cell's values scatter about the glass's. The melts were cooled under a load, which was chosen to bring six trial glasses near their measured densities. So fast a quench leaves more disorder than a real glass has, and the composition may really crystallise or unmix. VASP then calculated the cells in r²SCAN+rVV10 at one k-point, without spin. A cell counts as relaxed if no force is over 0.15 eV/Å. A learned potential proposes how the ions follow a strain or a field, and directions in which it slides are pinned. That can leave one cell's modulus a fifth too high. The moduli are Voigt's averages, an upper bound. Neighbours are counted within 0.4 Å of the sum of their covalent radii but not across four-membered rings, and their means are over the atoms. The mean bond length averages each kind of bond's median. The formation energy is from the elements' crystals and molecules, whose runs had their own cutoff and k-meshes, with no correction. The electrons' responses are plain r²SCAN's. The spectrum is of independent electrons on a finer mesh, with the empty bands raised by HSE06's shift. Tauc's line is fitted where α is 100,000 to 400,000 per cm. The index is at 1550 nm, from that spectrum alone. The index leaves out the defects' absorption, below the Tauc gap or under 0.25 eV in r²SCAN. A nearly gapless cell's index can be a fifth from the others'.", "check_against_measurements": {"summary": "Against measurements on chalcogenide films and glasses, this method's mean error, and its root-mean-square error in a change, were: density 3% low and 4% (32 cases, and 1 with no value); Young's modulus 14% low and 20% (32 cases); index 7% high and 11% (18 cases); dielectric constant κ 4% high and 24% (8 cases, and 2 with no value); Tauc gap 22% low and 29% (27 cases). Over amorphous materials of all sorts, they were 1% high and 2% for 50 bond lengths, and 1% high and 13% for 53 coordination numbers. Between like materials the Tauc gap did no better than predicting no change. There were too few cases to judge dielectric constant κ. No formation energy or thermal conductivity was compared.", "properties": {"density": {"bar": "met", "least_change_taken_as_resolved": "10%"}, "Young's modulus": {"bar": "missed, with an error in a change of 20%, against a bar of 13% and 44% for predicting no change", "least_change_taken_as_resolved": "22%"}, "refractive index": {"bar": "missed, with an error in a change of 11%, against a bar of 3.5% and 22% for predicting no change", "least_change_taken_as_resolved": "13%"}, "mean bond length": {"bar": "missed, with an error in a change of 2.7% among films, against a bar of 2% and 22% for predicting no change", "least_change_taken_as_resolved": "4%"}, "mean coordination number": {"bar": "missed, with an error in a change of 13% (15% among films), against a bar of 10% and 69% for predicting no change", "least_change_taken_as_resolved": "17%"}}, "failed": {"Tauc gap, between like materials": "an error in a change of 29%, against a bar of 9% and 24% for predicting no change"}}, "atoms_in_the_cell": {"As": 20, "Ge": 25, "In": 14, "Se": 41}, "density_g_per_cm3": 4.99, "youngs_modulus_gpa": 30.724, "mean_coordination": 3.18, "mean_bond_length_angstrom": 2.538, "formation_energy_ev_per_atom": -0.199, "bulk_modulus_gpa": 23.936, "shear_modulus_gpa": 11.945, "failures": [], "structure_from_the_learned_potential": {"cubic_cell_side_angstrom": 13.853, "positions_angstrom": {"As": [[11.819, 2.205, 2.972], [12.325, 6.486, 4.228], [9.095, 12.946, 4.29], [3.333, 6.47, 10.615], [11.795, 13.678, 11.594], [8.315, 10.874, 3.343], [12.698, 6.317, 1.826], [12.24, 0.456, 8.413], [13.269, 4.388, 5.074], [2.122, 6.544, 3.802], [11.16, 12.138, 1.129], [13.415, 1.914, 1.137], [10.247, 12.114, 12.711], [5.32, 5.613, 9.272], [12.289, 12.008, 7.577], [10.187, 10.063, 1.971], [1.537, 4.171, 3.789], [0.797, 7.792, 2.095], [4.014, 7.659, 0.396], [0.516, 9.068, 9.049]], "Ge": [[2.937, 8.619, 9.456], [2.742, 8.852, 5.527], [10.95, 10.51, 9.028], [7.553, 0.669, 12.009], [0.564, 5.689, 6.781], [0.776, 11.244, 7.882], [0.307, 4.288, 1.663], [1.395, 0.796, 2.371], [9.13, 7.438, 8.287], [6.682, 13.711, 5.107], [2.075, 4.89, 9.265], [13.503, 11.414, 0.597], [7.382, 4.609, 6.906], [0.23, 7.632, 11.639], [5.74, 1.273, 8.366], [9.874, 6.116, 4.142], [5.142, 3.157, 9.963], [5.005, 0.352, 1.955], [8.591, 8.297, 4.856], [1.621, 7.186, 13.738], [10.663, 1.939, 12.155], [13.581, 13.593, 13.246], [12.662, 0.571, 4.594], [5.335, 8.385, 12.329], [6.711, 6.769, 10.957]], "In": [[4.477, 4.752, 12.916], [3.758, 12.449, 6.763], [1.445, 1.577, 7.852], [10.478, 5.699, 11.398], [6.2, 10.914, 1.667], [11.529, 12.034, 4.942], [6.361, 10.943, 8.867], [7.483, 6.858, 1.07], [4.704, 6.162, 3.474], [11.692, 10.163, 11.591], [2.98, 11.892, 13.495], [7.457, 3.784, 3.321], [9.998, 0.471, 2.169], [9.615, 0.381, 8.722]], "Se": [[2.808, 4.902, 6.999], [13.602, 5.092, 8.971], [5.762, 4.786, 1.485], [3.67, 9.815, 1.343], [10.673, 8.903, 7.256], [11.788, 9.778, 3.725], [1.661, 4.75, 13.598], [4.658, 12.505, 3.516], [2.73, 2.84, 10.295], [5.584, 2.267, 12.15], [1.172, 0.976, 4.735], [1.463, 12.259, 2.094], [4.213, 10.153, 11.066], [1.656, 11.221, 5.622], [0.504, 10.154, 11.53], [8.954, 2.254, 10.478], [1.816, 0.008, 12.222], [5.615, 13.351, 9.908], [3.353, 1.984, 1.68], [5.579, 4.259, 5.141], [4.185, 1.194, 6.553], [7.111, 1.294, 2.563], [2.329, 12.602, 9.002], [9.065, 1.867, 0.065], [7.795, 1.411, 7.12], [11.703, 7.728, 12.598], [8.161, 8.558, 10.144], [5.506, 12.945, 13.813], [0.578, 8.125, 6.552], [8.029, 5.477, 12.456], [7.34, 7.143, 6.737], [6.112, 11.405, 6.259], [10.067, 5.378, 8.835], [4.277, 8.901, 7.58], [8.935, 11.803, 9.44], [6.553, 8.05, 3.329], [11.666, 1.705, 6.443], [9.41, 5.224, 1.922], [7.273, 9.24, 13.527], [12.096, 3.795, 12.182], [9.317, 4.038, 5.324]]}}, "structure_relaxed_by_dft": {"cubic_cell_side_angstrom": 13.951, "positions_angstrom": {"As": [[11.917, 2.177, 2.969], [12.406, 6.586, 4.202], [9.136, 12.983, 4.357], [3.425, 6.522, 10.501], [11.828, 13.786, 11.693], [8.422, 10.902, 3.328], [12.762, 6.346, 1.789], [12.358, 0.49, 8.422], [13.306, 4.452, 5.039], [2.11, 6.659, 3.801], [11.298, 12.234, 1.15], [13.524, 1.936, 1.126], [10.352, 12.167, 12.832], [5.483, 5.551, 9.384], [12.386, 12.097, 7.678], [10.349, 10.145, 1.978], [1.518, 4.301, 3.815], [0.697, 7.874, 2.069], [4.035, 7.768, 0.575], [0.558, 9.078, 9.072]], "Ge": [[3.033, 8.678, 9.302], [2.415, 8.985, 5.37], [10.987, 10.659, 9.173], [7.427, 0.512, 11.894], [0.486, 5.745, 6.824], [0.778, 11.302, 7.961], [0.329, 4.349, 1.626], [1.487, 0.881, 2.333], [9.207, 7.44, 8.493], [6.671, 13.743, 5.168], [2.144, 4.881, 9.238], [13.696, 11.622, 0.583], [7.362, 4.663, 7.009], [0.415, 7.75, 11.67], [5.841, 1.235, 8.447], [9.911, 6.293, 4.276], [5.157, 3.093, 10.019], [5.12, 0.415, 1.933], [8.535, 8.468, 5.01], [1.696, 7.345, 13.848], [10.626, 1.918, 12.274], [13.679, 13.81, 13.309], [12.844, 0.583, 4.593], [5.287, 8.324, 12.458], [6.785, 6.58, 11.287]], "In": [[4.525, 4.819, 12.917], [3.863, 12.371, 6.892], [1.531, 1.336, 7.925], [10.57, 5.697, 11.471], [6.196, 10.986, 1.718], [11.644, 12.15, 4.998], [6.456, 10.551, 9.022], [7.558, 6.952, 1.081], [4.709, 6.263, 3.446], [11.808, 10.201, 11.682], [3.018, 11.953, 13.235], [7.494, 3.903, 3.383], [10.017, 0.439, 2.215], [9.693, 0.399, 8.78]], "Se": [[2.744, 4.974, 6.924], [13.741, 5.13, 9.057], [5.819, 4.891, 1.444], [3.69, 9.941, 1.44], [10.627, 9.02, 7.421], [11.923, 9.865, 3.767], [1.699, 4.876, 13.661], [4.719, 12.693, 3.516], [2.738, 2.784, 10.24], [5.627, 2.299, 12.22], [1.225, 1.137, 4.694], [1.535, 12.462, 2.056], [3.995, 10.05, 11.271], [1.571, 11.502, 5.711], [0.519, 10.286, 11.565], [8.963, 2.237, 10.541], [1.77, 0.338, 12.377], [5.799, 13.412, 9.951], [3.475, 2.099, 1.708], [5.591, 4.381, 5.18], [4.205, 1.106, 6.699], [7.205, 1.406, 2.65], [2.392, 12.58, 9.136], [9.084, 1.786, 0.109], [7.859, 1.414, 7.157], [11.945, 7.702, 12.601], [8.422, 8.303, 10.542], [5.633, 13.086, 13.937], [0.333, 8.202, 6.59], [8.243, 5.294, 12.712], [7.372, 7.221, 6.969], [6.228, 11.509, 6.302], [10.211, 5.363, 8.882], [4.082, 8.88, 7.184], [9.021, 11.946, 9.561], [6.569, 8.165, 3.378], [11.725, 1.678, 6.427], [9.459, 5.374, 2.061], [7.264, 9.257, 13.648], [12.139, 3.732, 12.251], [9.341, 4.202, 5.426]]}}, "run_times": ["melt and quench on a learned NEP in LAMMPS, and an anneal on PET-MAD-S 1.6, 6 runs (100 atoms): 1,017 to 1,588 s each on 4 vCPUs (AMD EPYC).", "r²SCAN+rVV10 relaxation in VASP, 6 runs (100 atoms): 600 to 1,342 s each on 16 vCPUs (AMD EPYC, Intel Xeon).", "r²SCAN response to a field in VASP, 4 runs (100 atoms): 1,745 to 3,956 s each on 16 vCPUs (AMD EPYC).", "r²SCAN+rVV10 force constants in VASP, 4 runs (100 atoms): 420 to 824 s each on 16 vCPUs (AMD EPYC).", "r²SCAN+rVV10 elastic constants in VASP, 6 runs (100 atoms): 510 to 1,672 s each on 16 vCPUs (AMD EPYC, Intel Xeon).", "HSE06 levels in VASP, 4 runs (100 atoms): 200 to 311 s each on 16 vCPUs (AMD EPYC, Intel Xeon).", "r²SCAN optical spectrum in VASP, 4 runs (100 atoms): 399 to 784 s each on 16 vCPUs (AMD EPYC)."]}